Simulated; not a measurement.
{"series": "Ni(tmeda)Cl2* + Si* → Ni(tmeda)Cl* + SiCl* (tmeda is tetramethylethylenediamine, C6H16N2) on NiSi(111)", "what_changes": "the layer that covers the face", "about": "These values are gathered from the members' own records, and the series may have further members that aren't given here. A pair of members is compared in the methods that have both. The methods disagree on it if two put it in opposite orders, each by more than any stated margin, and it's otherwise too close to tell if one is within that margin. Signs are counted likewise. A percentage is null where the mean size is within the margin. Agreement between methods doesn't show that they're right.", "quantities": [{"quantity": "the top above the reactants, in eV", "methods_and_checks": ["Plane-wave PAW DFT. rev-vdW-DF2 made the structures and vibrations, from starts that learned potentials proposed, and r²SCAN+rVV10, optB88-vdW and RPBE are single points on those structures. optB88-vdW is close kin to rev-vdW-DF2, so their agreement shows little. RPBE has no dispersion, so it binds large fragments too weakly, to the slab and to each other. A star marks what is adsorbed. Energies are electronic, with no zero-point energy unless they say so. PET-MAD ran with D3 dispersion. A covered cell keeps its whole layer, and no barrier to getting through that is counted. Against 15 barriers of small molecules on Ru, Rh, Ir and NiAl, derived from measurements (three are those of functionals that match molecular beams, one of them RPBE), the mean absolute error was 0.41 eV (46% of the mean size) in rev-vdW-DF2, 0.50 (55%) in r²SCAN+rVV10, 0.35 (39%) in optB88-vdW and 0.16 (18%) in RPBE. On average rev-vdW-DF2 put the 7 from the gas 0.56 eV (77%) too low, the 5 splittings on the surface 0.29 eV (31%) too low and the 3 recombinations 0.28 eV (22%) too high. In rev-vdW-DF2, 29 differences between them of over 0.2 eV (0.87 on average) were 58% off, and 86% had the right sign. So rev-vdW-DF2 missed our pass mark (0.2 eV and 25%, with differences under 50% off and 85% right in sign). RPBE met it. Trends between faces are barely tested. No measured case had a halogen, a precursor or a large ligand, or was on Mo or a silicide. That check is of clean faces. Among spectators only two values were checked, water's binding among O on Ru and CO's barrier to burning among O on Rh (with 0.44 of a layer, against the measured 0.5), and the mean absolute error was 0.18 eV (20% of the mean size) in rev-vdW-DF2, 0.33 (37%) in r²SCAN+rVV10, 0.18 (21%) in optB88-vdW and 0.27 (30%) in RPBE. These are too few for a pass."], "members": [{"member": "none", "note": "On the lowest proposed path DFT couldn't converge this step's saddle, so the barrier is only an estimate, which may be too high or too low.", "r²SCAN+rVV10": 1.82, "optB88-vdW": 1.47, "RPBE": 1.49}, {"member": "Si*, 4 in the cell, or 2.6 a nm²", "note": "Its own record lists doubts.", "rev-vdW-DF2": 0.49, "r²SCAN+rVV10": 0.81, "optB88-vdW": 0.48, "RPBE": 0.59}]}]}